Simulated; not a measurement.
{"formula": "BaMoTeO5F2", "space_group": "P2_1/c", "property": "band gap", "method": {"name": "HSE06, without phonons or spin–orbit coupling, but for the values that name the coupling", "program": "dft", "known_error": "In our tests on 25 oxides of early transition metals to which it gave 2 to 4 eV, HSE06 missed the measured gap, mostly an edge of absorption, by 0.4 eV on average, and was usually too wide."}, "notes": ["The change that spin–orbit coupling makes to the gap is from HSE06 made self-consistent with it.", "Coordinates of k are in the reciprocal axes of the conventional cell."], "values": {"band_gap_eV": 3.9, "gap_type": "direct", "valence_top_at": "zone-boundary point k = (0.5, 0, 0)", "conduction_bottom_at": "zone-boundary point k = (0.5, 0, 0)", "least_direct_gap_eV": 3.9, "band_gap_with_spin_orbit_eV": 3.89, "least_direct_gap_with_spin_orbit_eV": 3.89}, "structure": {"cell": {"a": 5.46, "b": 10.113, "c": 12.326, "beta": 115.94}, "sites": [["Ba", "4e", 0.0822, 0.0411, 0.346], ["Mo", "4e", 0.3833, 0.2383, 0.644], ["Te", "4e", 0.4311, 0.6136, 0.5688], ["O", "4e", 0.2771, 0.1008, 0.1481], ["O", "4e", 0.2874, 0.1634, 0.759], ["O", "4e", 0.2699, 0.7408, 0.765], ["O", "4e", 0.2898, 0.5155, 0.4054], ["O", "4e", 0.4062, 0.2483, 0.9862], ["F", "4e", 0.0099, 0.6718, 0.9746], ["F", "4e", 0.4175, 0.0336, 0.6016]], "relaxed_in": "r²SCAN", "starting_structure": "a measured one from the Crystallography Open Database"}, "ground_state": {"method": "r²SCAN", "program": "dft", "energy_above_hull_meV_per_atom": 0, "band_gap_eV": 3.03, "band_gap_with_spin_orbit_eV": 3.02, "magnetic_order": "none"}, "run_times": {"this_property": ["HSE06 single point with band energies, 2 runs (40 atoms): 42 s (12 k-points, bands at 1 k-point) and 60 s (8 k-points, bands at 4 k-points) on 16 vCPUs (AMD EPYC).", "HSE06+SOC single point with band energies (40 atoms, 12 k-points, bands at 1 k-point): 13 min on 8 vCPUs (AMD EPYC).", "Together these used 2.2 vCPU-hours."]}}